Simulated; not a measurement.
{"formula": "CsBePO4", "space_group": "Pnma", "property": "spin–orbit splittings at the band edges", "method": {"name": "r²SCAN with spin–orbit coupling", "program": "dft", "known_error": "In our tests on 11 semiconductors with no atom heavier than tellurium, r²SCAN's split-off energies were typically 5% under the measured ones (in Carrier and Wei, arXiv:cond-mat/0403409), while its gaps are usually too narrow, and its spin splittings have had only one test against measurement (Sakano et al., arXiv:1205.3005)."}, "notes": ["The bands, and so the gap, were made self-consistent with spin–orbit coupling, with no atom moved.", "The crystal has an inversion, which with time reversal keeps every level twofold, so no band's spins are split.", "The remaining notes are on the crystal's structure and ground state.", "The gap in r²SCAN is typically 20 to 30% too narrow, by our tests."], "values": {"r²SCAN_gap_without_the_coupling_eV": 6.06, "r²SCAN_gap_with_the_coupling_eV": 6.07, "valence_top_at": "Γ", "conduction_bottom_at": "Γ", "valence_spin_splitting_meV": 0, "valence_spin_splitting_coefficient_α_eV_Å": 0, "conduction_spin_splitting_meV": 0, "conduction_spin_splitting_coefficient_α_eV_Å": 0}, "structure": {"cell": {"a": 8.682, "b": 5.152, "c": 8.885}, "sites": [["Cs", "4c", 0.0069, 0.25, 0.1992], ["Be", "4c", 0.3243, 0.25, 0.911], ["P", "4c", 0.1841, 0.25, 0.583], ["O", "4c", 0.0093, 0.25, 0.5972], ["O", "4c", 0.2572, 0.25, 0.7394], ["O", "8d", 0.2394, 0.0077, 0.4973]], "relaxed_in": "r²SCAN", "starting_structure": "a measured one from the Crystallography Open Database"}, "ground_state": {"method": "r²SCAN", "program": "dft", "energy_above_hull_meV_per_atom": 0, "magnetic_order": "none"}, "notes_on_the_results": {"notes": ["Without the coupling, neither edge is a threefold level that lies clear of the other bands, so no split-off energy is given."]}, "run_times": {"this_property": ["r²SCAN+SOC single point with band energies (28 atoms, 24 k-points, with a search for the band edges over many further k-points): 24 s on 16 vCPUs (AMD EPYC)."]}}